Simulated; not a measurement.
{"formula": "MgGaAlS4", "space_group": "Imma", "property": "elastic stiffness", "method": {"name": "r²SCAN, from the stresses under strains of about 1% with the atoms relaxed, at 0 K", "program": "dft", "known_error": "In our tests of r²SCAN on semiconductors and insulators without moments, the bulk modulus was typically 6% from the measured one (167 crystals), and the shear modulus 4%, mostly too high (57)."}, "notes": ["The constants are the independent ones, in Voigt's notation, with x along a and y in the plane of a and b.", "The first three moduli are a polycrystal's, as Hill's means of Reuss's and Voigt's bounds, and they give the sound speeds and the Debye temperature. The hydrostatic bulk modulus is a single crystal's, in the limit of zero pressure. The minimum conductivity is Cahill's estimate of what vibrations alone would carry in the same solid fully disordered, at high temperature, and isn't the crystal's.", "An elastically stable crystal can still have unstable vibrations.", "The remaining notes are on the crystal's structure and ground state.", "The gap in r²SCAN is typically 20 to 30% too narrow, by our tests."], "structure": {"cell": {"a": 7.135, "b": 7.245, "c": 10.152}, "sites": [["Mg", "4c", 0.25, 0.25, 0.25], ["Ga", "4e", 0, 0.25, 0.6367], ["Al", "4a", 0, 0, 0], ["S", "8h", 0, 0.0083, 0.2361], ["S", "8i", 0.2338, 0.25, 0.0003]], "relaxed_in": "r²SCAN", "starting_structure": "a calculated one from the Alexandria database"}, "values": {"bulk_modulus_GPa": 87.8, "shear_modulus_GPa": 46.9, "young_modulus_GPa": 119, "poisson_ratio": 0.27, "elastically_stable": true, "elastic_constants_GPa": {"C11": 154, "C12": 34.6, "C13": 66.3, "C22": 166, "C23": 69.1, "C33": 130, "C44": 65.7, "C55": 60.9, "C66": 29.6}, "density_g_per_cm3": 3.15, "hydrostatic_bulk_modulus_GPa": 87.8, "bulk_modulus_bounds_GPa": [87.8, 87.8], "shear_modulus_bounds_GPa": [43.9, 49.9], "universal_anisotropy_index": 0.69, "bulk_over_shear_modulus": 1.87, "young_moduli_along_x_y_z_GPa": [121, 129, 83.3], "linear_compressibilities_along_x_y_z_per_TPa": [4.09, 3.66, 3.65], "longitudinal_sound_speed_km_per_s": 6.9, "transverse_sound_speed_km_per_s": 3.86, "mean_sound_speed_km_per_s": 4.29, "debye_temperature_K": 481, "minimum_lattice_thermal_conductivity_W_per_m_K": 1.2}, "ground_state": {"method": "r²SCAN", "program": "dft", "energy_above_hull_meV_per_atom": 42, "magnetic_order": "none"}, "run_times": {"this_property": ["r²SCAN relaxation in a fixed cell for the elastic constants, 7 runs (14 atoms, 4×4×4 k-mesh): from 9 s to 16 s (both of those: 4 steps) on 16 vCPUs, summing to 76 s."]}}